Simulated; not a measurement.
{"formula": "TiBr2", "space_group": "P-3m1", "property": "a calculation that gave no result", "of": "relaxed structure and ground state", "method": {"name": "r²SCAN", "program": "ABINIT 10.8.3", "in_general": "The crystal is relaxed with density functional theory in ABINIT, a plane-wave PAW code, using r²SCAN, a meta-GGA functional, with spin. DFT starts from a learned potential's guess (PET-MAD or PET-OMat) where that lies near the starting structure, and from the starting structure too where the guess goes far. A few collinear magnetic orders are tried wherever a moment survives, and the relaxation keeps the starting symmetry unless such an order lowers it. All this is at 0 K, for perfectly ordered crystals, without zero-point energy, spin–orbit coupling, a Hubbard U or long-range dispersion forces. ABINIT's PAW files are the JTH set, which was made with PBE."}, "notes": ["Its times may leave out other runs that it had begun."], "structure": {"relaxed_in": null, "starting_structure": "a calculated one from the Materials Project", "before_relaxation": {"space_group": "P-3m1", "cell": {"a": 3.881, "c": 6.424}, "sites": [["Ti", "1a", 0, 0, 0], ["Br", "2d", "1/3", "2/3", 0.2349]]}}, "notes_on_the_results": {"notes": ["The electrons settled in another state when the bands were calculated."]}, "run_times": {"this_calculation": ["ABINIT, r²SCAN single point, 23 runs: from 36 s (3 atoms, 144 k-points, light settings) to 29 min (12 atoms, 48 k-points, spin-polarised, light settings) on 16 vCPUs, summing to 2.0 h.", "The learned potential PET-OMat, finite-difference Hessian to precondition DFT's relaxation, 19 runs: from 5 s to 15 s (both of those: 6 atoms) on 4 vCPUs, summing to 3.1 min.", "ABINIT, r²SCAN relaxation, 11 runs (spin-polarised): from 9.6 min (6 atoms, 36 k-points, cell with vacuum, 3 steps) to 2.1 h (6 atoms, 144 k-points, cell with vacuum, 10 steps) on 16 vCPUs, summing to 12 h.", "ABINIT, r²SCAN relaxation, with its SCF unconverged, 2 runs (3 atoms, 288 k-points, spin-polarised): 60 to 63 min each on 16 vCPUs (AMD EPYC).", "ABINIT, check of an input that wasn't run, unfinished: 2 s on 16 vCPUs (AMD EPYC).", "ABINIT, r²SCAN relaxation, unfinished (6 atoms, 120 k-points, spin-polarised): 3.9 h on 32 vCPUs (AMD EPYC).", "ABINIT, r²SCAN relaxation, unfinished (3 atoms, 36 k-points, spin-polarised, cell with vacuum): 15 s on 16 vCPUs (AMD EPYC).", "ABINIT, r²SCAN relaxation, unconverged, 5 runs (spin-polarised, 26 steps): from 1.8 h (6 atoms, 54 k-points) to 7.7 h (3 atoms, 36 k-points, cell with vacuum) on 16 vCPUs, summing to 20 h.", "ABINIT, r²SCAN single point with band energies, 3 runs (6 atoms, 135 k-points, bands at 264 k-points, spin-polarised): 20 to 22 min each on 16 vCPUs (AMD EPYC), summing to 65 min.", "Together these used 712 vCPU-hours."]}}